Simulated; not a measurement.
{"formula": "GeSe2", "space_group": "P2_1/c", "property": "point defect", "of": {"defect": "Ge on Se's site", "site": ["Se", "4e", 0.174, 0.0223, 0.1927]}, "method": {"name": "r²SCAN+rVV10 supercell at one k-point, searched from several starting structures in PBEsol, corrected for its size, and set against HSE06's band edges, with the energies of the states that are stable or nearly so from a larger supercell of 192 atoms", "program": "VASP 6.6.1, with our DFT code for the band edges and the permittivity, and pydefect 0.10.1 for the correction", "known_error": "This sort of defect wasn't checked systematically, but donors' levels deeper than 0.1 eV were 0.4 eV from measured ones on average, and anion vacancies' 0.6 eV, and localised holes were up to 0.8 eV too deep; formation energies were 0.5 eV off for Schottky and Frenkel pairs, nearly all in halides, and a like calculation of neutral oxygen vacancies was 0.8 eV off; those tests had no larger supercell."}, "notes": ["The remaining notes are on the crystal's structure and ground state.", "A real form can lie above another if it is made at high pressure or temperature. DFT can also misrank two forms, as r²SCAN puts rutile above anatase, and hcp Co above bcc.", "The gap in r²SCAN+rVV10 is typically 20 to 30% too narrow, by our tests."], "caution": "Some of these results are doubtful; see the notes after them.", "values": {"host_band_gap_eV": 2.44, "stable_charges": [2, 0, -1, -2], "transition_levels": [{"charges": "+2/0", "above_valence_band_eV": 0.42, "below_conduction_band_eV": 2.02}, {"charges": "0/-1", "above_valence_band_eV": null, "below_conduction_band_eV": null}, {"charges": "-1/-2", "above_valence_band_eV": 1.79, "below_conduction_band_eV": 0.64, "kind": "hole localised at the defect"}], "formation_energy_with_fermi_level_at_valence_band_top_eV": {"+2": 0.53, "+1": 1.21, "0": 1.37, "-1": 2.85, "-2": 4.64}, "formation_energy_with_fermi_level_in_mid_gap_eV": 1.37, "growth_for_these_energies": {"favours_the_defect": "most", "chemical_potentials_from_elements_at_0_K_eV": {"Ge": -0.09, "Se": -0.39}, "in_equilibrium_with": ["solid GeSe from Alexandria"]}, "opposite_growth": {"chemical_potentials_from_elements_at_0_K_eV": {"Ge": -0.83, "Se": -0.02}, "in_equilibrium_with": ["solid Ge₄Se₉ from the Materials Project"], "adds_to_formation_energy_eV": 1.11}, "unpaired_electrons": {"+2": 0, "0": 0, "-1": 1, "-2": 0}, "capture_of_a_carrier": {"charge_before": 2, "captures": "electron", "zero_phonon_line_eV": 1.76, "relaxation_energy_eV": 0.69, "mean_phonon_energy_meV": 10, "huang_rhys_factor": 66.9, "classical_barrier_to_nonradiative_capture_eV": 0.41, "emission_peak_if_radiative_eV": 1.06, "emission_width_at_300_K_eV": 0.45}}, "structure": {"cell": {"a": 7.035, "b": 16.937, "c": 11.844, "beta": 90.84}, "sites": [["Ge", "4e", 0.1708, 0.1492, 0.2772], ["Ge", "4e", 0.1592, 0.5005, 0.2994], ["Ge", "4e", 0.342, 0.1537, 0.7216], ["Ge", "4e", 0.326, 0.6903, 0.2269], ["Se", "4e", 0.0824, 0.6605, 0.0948], ["Se", "4e", 0.1585, 0.2449, 0.1334], ["Se", "4e", 0.174, 0.0223, 0.1927], ["Se", "4e", 0.2296, 0.116, 0.9019], ["Se", "4e", 0.2774, 0.0358, 0.6195], ["Se", "4e", 0.326, 0.6775, 0.791], ["Se", "4e", 0.3278, 0.6071, 0.3863], ["Se", "4e", 0.4259, 0.1705, 0.4034]], "relaxed_in": "r²SCAN+rVV10", "starting_structure": "a calculated one from the Materials Project"}, "ground_state": {"method": "r²SCAN+rVV10", "program": "our DFT code", "energy_above_hull_meV_per_atom": 9, "magnetic_order": "none"}, "notes_on_the_results": {"notes": ["Charges from +2 to −2 were calculated, in a supercell of 96 atoms whose images lie 13.7 Å apart. There, at one mean-value k-point, away from Γ, VASP relaxed 125 defect structures with PBEsol, and then, with r²SCAN+rVV10, the best at each charge that the defect held. A relaxation stops, often at its first step in the second functional, once it is predicted to gain under 4 meV more in the first or 8 meV in the second, and that gain is counted. One that runs out of steps may have up to 50 meV left. The size correction (after Kumagai and Oba) uses a static permittivity of 5.4 to 9.5 by axis. Each of three sites of Se had its own search through the charges. The numbers here are for the site Se3, on which the defect costs least in PBEsol at a charge of −2. Of the eight sites that Se has, only three were calculated.", "Aligned by the mean electrostatic potential, HSE06's valence-band top lies 0.29 eV below r²SCAN+rVV10's, and its conduction-band bottom 0.29 eV above r²SCAN+rVV10's, whose gap is 1.86 eV with the supercell's settings. Unless it is said below, a deep level stays put while those edges move, so its depth changes by that edge's shift.", "With r²SCAN+rVV10, VASP also relaxed the states that are stable or nearly so in a larger supercell, of 192 atoms whose images lie 18.3 Å apart, and corrected them likewise. That changed their energies by −0.04 eV at +2, −0.03 eV at +1, −0.04 eV at 0, −0.01 eV at −1, +0.01 eV at −1 with the hole trapped and +0.06 eV at −2. The results include those changes, while the structures, the relaxation that follows a capture and any other state's energy are the first cell's. Counting from the valence-band top, the first cell alone gave (+2/0) at 0.42 eV; (0/−1) unsettled at 1.43 eV; (−1/−2) at 1.75 eV.", "The level (+2/0) takes more than one electron at once (negative U), and there the charge +1 lies 0.26 eV higher. The level (0/−1) isn't settled, since if the localised hole comes out too deep, it comes out too near the valence band. The crossing (0/−2) doesn't depend on that, and lies 1.64 eV above the valence-band top. At the level (−1/−2) the hole is localised on and around one Ge (one with 3 Se neighbours). Its energy is taken from the orbital that it empties, in the distorted cell with that orbital filled, since r²SCAN would spread it out, and moves with the valence-band top from r²SCAN to HSE06.", "At a charge of −2, it has 1 Se at 2.49 Å and 2 Ge at 2.54 Å, where Se had 2 Ge at 2.37 Å, and lies 0.5 Å off the site, and one Se atom has moved 1.2 Å towards the defect's site. At a charge of 0, it has 2 Ge at 2.46 to 2.56 Å and 1 Se at 2.51 Å, where Se had 2 Ge at 2.37 Å, and lies 1.7 Å off the site, and one Ge atom has moved 0.7 Å off its site. At a charge of +2, it has 3 Se at 2.61 to 2.66 Å, where Se had 2 Ge at 2.37 Å (of which 2 Ge are now 3.30 to 3.97 Å away), and lies 1.9 Å off the site, and 2 Se atoms have moved 0.7 to 0.8 Å towards the defect's site. At a charge of −1 the defect has the localised hole. 31% of its orbital is on one Ge, with 47% in all on four Se nearby. The Ge's 3 bonds to Se, of 2.51 to 2.57 Å, shorten by 0.10 Å. The Ge moves 0.24 Å relative to those neighbours.", "At a charge of +2 the defect can capture an electron from the conduction-band bottom, which frees 1.76 eV. The atoms then move, by 12.8 amu^½ Å in mass-weighted distance, and give 0.69 eV to phonons, so the emission peaks at 1.06 eV. Of that relaxation, 0.06 eV is the correction for the cell's size, mostly for the ions' polarisation beyond it. The motion and its forces are only those within the cell. By the forces that set off that motion, the phonons' mean energy is 10 meV, and so the Huang–Rhys factor is 67. That makes the band 0.20 eV wide at half its height in the cold, and 0.45 eV at 300 K. The two states' parabolas cross 0.41 eV up, which is the classical barrier to capture without light. Any error in HSE06's gap passes into these energies. This capture is at the level (+2/+1), 0.68 eV above the valence-band top and 1.76 eV below the conduction-band bottom. That isn't among the levels above, since the state at a charge of +1 misses being stable by 0.26 eV where it comes nearest. In that state, with one unpaired electron and 67% of the atoms' spin on two Se and three Ge, it has 3 Se at 2.57 to 2.89 Å and 1 Ge at 2.70 Å, where Se had 2 Ge at 2.37 Å (of which 1 Ge is now 4.11 Å away), and lies 2.0 Å off the site, and one Ge atom has moved 0.7 Å towards the defect's site. Stiff modes rule the phonons' mean energy, so the Huang–Rhys factor is a lower bound. In our tests in GaN, this method's emission peaks were 0.15 to 0.9 eV too low.", "The levels on the other sites are only for information, and are from r²SCAN+rVV10's energies in the first supercell, counted from HSE06's valence-band top. On Se8 it costs 0.16 eV more in mid-gap, and has (+2/0) at 0.45 eV; (0/−2) at 1.59 eV. On Se4 it costs 0.34 eV more in mid-gap, and has (+2/0) at 0.86 eV; (0/−1) at 1.63 eV; (−1/−2) at 2.26 eV.", "These numbers aren't settled, and are only for information. Counted from the valence-band top, the runs put the level (0/−1) at 1.48 eV.", "With the Fermi level less than 0.12 eV below the conduction-band bottom its energy is below zero, so it would form until it had pushed the Fermi level back.", "In GaN, two holes that spread as far over their neighbours as this one still came out about 0.2 eV too deep in the larger supercell. The charge −1 is stable by only 0.16 eV, which is within this method's error, so it may not be stable at all. Only the nearest neighbours are listed, so longer bonds may be left out. An element's sites are numbered in the order in which the structure lists them. HSE06 often makes so wide a gap too narrow, by a few tenths of an eV or, in the widest, by over 2 eV, so levels may lie further from one edge or both than is given, and one just inside the true gap may be missed. The edges' error also passes into the formation energies of charged states, and of those with a shallow or localised carrier.", "The remaining notes are on the crystal's structure and ground state.", "The crystal lies 9 meV per atom above another structure of this formula, one from the Materials Project in space group I-42d, whose strongest bonds, judged by their lengths, form a three-dimensional network."]}, "run_times": {"this_property": ["Our DFT code, r²SCAN single point (48 atoms, 8 k-points): 43 s on 4 vCPUs (AMD EPYC 9R45).", "Our DFT code, r²SCAN single point (48 atoms, 36 k-points): 36 s on 16 vCPUs (AMD EPYC).", "Our DFT code, r²SCAN single point with band energies, 4 runs (48 atoms): from 37 s (8 k-points, bands at 10 k-points) to 62 s (8 k-points, bands at 27 k-points) on 16 vCPUs (Intel Xeon), summing to 3.1 min.", "Our DFT code, HSE06 single point with band energies (48 atoms, 4 k-points, bands at 2 k-points): 50 min on 32 vCPUs (AMD EPYC).", "Our DFT code, r²SCAN DFPT Γ-point phonons, permittivity and Born charges with their ground state (48 atoms, 12 k-points, 30-point k-mesh for the density and further k-points of its own for the field's response): 30 min on 16 vCPUs (Intel Xeon).", "pydefect, finite-size charge corrections, 118 runs: 1 to 9 s each on 4 vCPUs, summing to 5.7 min.", "Its runs, timed or not, include those on the perfect crystal, and any on an element, but not those behind its hull of competing phases."]}}